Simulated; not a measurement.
{"formula": "Ba2ThTiS6", "space_group": "C2/m", "property": "band gap", "method": {"name": "HSE06, without phonons or spin–orbit coupling, but for the values that name the coupling", "program": "dft", "known_error": "In our tests on 150 semiconductors to which it gave 1 to 4 eV, HSE06 missed the measured gap by 0.3 eV on average, and was up to about 1 eV too narrow in ionic ones."}, "notes": ["The change that spin–orbit coupling makes to the gap is from HSE06 made self-consistent with it.", "Coordinates of k are in the reciprocal axes of the conventional cell."], "values": {"band_gap_eV": 1.7, "gap_type": "direct", "valence_top_at": "zone-boundary point k = (1, 0, 0)", "conduction_bottom_at": "zone-boundary point k = (1, 0, 0)", "least_direct_gap_eV": 1.7, "band_gap_with_spin_orbit_eV": 1.7, "least_direct_gap_with_spin_orbit_eV": 1.7}, "structure": {"cell": {"a": 12.291, "b": 7.092, "c": 7.274, "beta": 125.22}, "sites": [["Ba", "4i", 0.2457, 0, 0.7373], ["Th", "2a", 0, 0, 0], ["Ti", "2d", 0, 0.5, 0.5], ["S", "4i", 0.2659, 0, 0.1895], ["S", "8j", 0.0417, 0.262, 0.3082]], "relaxed_in": "r²SCAN+rVV10", "starting_structure": "a calculated one from the Alexandria database"}, "ground_state": {"method": "r²SCAN+rVV10", "program": "dft", "energy_above_hull_meV_per_atom": 81, "band_gap_eV": 1.08, "band_gap_with_spin_orbit_eV": 1.07, "magnetic_order": "none"}, "notes_on_the_results": {"notes": ["The conduction bands are as low at Γ, to within 0.01 eV."]}, "run_times": {"this_property": ["HSE06 single point with band energies (10 atoms, 4×4×4 k-mesh, bands at 1 k-point): 22 s on 16 vCPUs (Intel Xeon).", "HSE06 single point (10 atoms, 16 k-points): 7 s on 16 vCPUs (Intel Xeon).", "HSE06+SOC single point (10 atoms, 16 k-points): 50 s on 16 vCPUs (Intel Xeon).", "Together these used 21 vCPU-minutes."]}}